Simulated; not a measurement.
{"material": "amorphous Si₆₉Al₃₁ oxynitride with 40% N", "family": "silicate glasses and oxynitrides", "design": {"base": "Si", "second": "Al", "second_percent": 31, "third": null, "third_percent": 0, "fourth": null, "fourth_percent": 0, "nitrogen": 40}, "nominal_atomic_percent": {"Al": 12.22, "N": 24.24, "O": 36.35, "Si": 27.19}, "method": "The learned potential PET-MAD-S 1.6 cooled 6 melts of about 99 atoms (starting temperature 3500 to 4400 K) at 77 to 97 K/ps, with its pressure corrected to DFT's, to 45% of their starting temperature, and then to 300 K in a few ps. r²SCAN+rVV10 then relaxed each glass's atoms and volume at 0 K. Springs kept the hot anions from pairing. So fast a quench leaves more disorder than a real glass has, and the composition may really crystallise or unmix. VASP then calculated the cells in r²SCAN+rVV10 at one k-point, without spin. A learned potential proposes how the ions follow a strain or a field, and directions in which it slides are pinned. That can leave one cell's modulus a fifth too high. The moduli are Voigt's averages, an upper bound. Neighbours are counted within 1.32 times the cation's usual distance to its three nearest anions, and their means are over the cations. The mean bond length averages each kind of bond's median. The formation energy is from the elements' crystals and molecules, with no correction. The electrons' responses are plain r²SCAN's. The spectrum is of independent electrons on a finer mesh, with the empty bands raised by HSE06's shift. Tauc's line is fitted where α is 30,000 to 200,000 per cm, and no gap is given where it ends well below the cells' lowest transitions. The index is at 633 nm, from ε∞ in a finite field, with that spectrum's dispersion.", "check_against_measurements": {"summary": "Against measurements on dense films and bulk glasses of oxides and oxynitrides, this method's mean error, and its root-mean-square error in a change, were: density 1% low and 5% (45 cases); Young's modulus 18% low and 21% (29 cases); index 1% high and 3% (34 cases); dielectric constant κ 3% low and 37% (76 cases); Tauc gap 13% low and 23% (31 cases, and 1 with no value). Over amorphous materials of all sorts, they were 1% high and 2% for 50 bond lengths, and 1% high and 13% for 53 coordination numbers. No formation energy or thermal conductivity was compared.", "properties": {"density": {"bar": "met", "least_change_taken_as_resolved": "12%"}, "Young's modulus": {"bar": "missed, with an error in a change of 21% (23% among films), against a bar of 11% and 64% for predicting no change", "least_change_taken_as_resolved": "26%"}, "refractive index": {"bar": "missed, with an error in a change of 4.1% among films, against a bar of 3.5% and 19% for predicting no change", "least_change_taken_as_resolved": "7%"}, "dielectric constant κ": {"bar": "missed, with an error in a change of 37% (45% among films), against a bar of 15% and 90% for predicting no change", "least_change_taken_as_resolved": "57%"}, "Tauc gap": {"bar": "missed, with an error in a change of 23%, against a bar of 9% and 39% for predicting no change", "least_change_taken_as_resolved": "26%"}, "mean bond length": {"bar": "missed, with an error in a change of 2.7% among films, against a bar of 2% and 22% for predicting no change", "least_change_taken_as_resolved": "4%"}, "mean coordination number": {"bar": "missed, with an error in a change of 13% (15% among films), against a bar of 10% and 69% for predicting no change", "least_change_taken_as_resolved": "17%"}}}, "density_g_per_cm3": {"mean": 2.879, "standard_error": 0.03, "cells": 6}, "youngs_modulus_gpa": {"mean": 158.953, "standard_error": 6.389, "cells": 6}, "refractive_index": {"mean": 1.762, "standard_error": 0.01, "cells": 4}, "static_dielectric_constant": {"mean": 7.036, "standard_error": 0.268, "cells": 4}, "tauc_gap_ev": {"mean": 5.512, "standard_error": 0.08, "cells": 4}, "mean_coordination": {"mean": 4.107, "standard_error": 0.012, "cells": 6}, "mean_bond_length_angstrom": {"mean": 1.736, "standard_error": 0.002, "cells": 6}, "formation_energy_ev_per_atom": {"mean": -2.191, "standard_error": 0.006, "cells": 6}, "neighbours": {"Al": {"N": {"number": 1.542, "median_distance_angstrom": 1.871}, "O": {"number": 2.792, "median_distance_angstrom": 1.828}}, "N": {"Al": {"number": 0.771, "median_distance_angstrom": 1.871}, "Si": {"number": 2.326, "median_distance_angstrom": 1.726}}, "O": {"Al": {"number": 0.931, "median_distance_angstrom": 1.828}, "Si": {"number": 1.454, "median_distance_angstrom": 1.64}}, "Si": {"N": {"number": 2.068, "median_distance_angstrom": 1.726}, "O": {"number": 1.938, "median_distance_angstrom": 1.64}}}, "spectrum": {"note": "Near and below the gap it includes the defect states that so fast a quench leaves.", "photon_energy_ev": [4.5, 5.0, 5.5, 6.0, 6.5, 7.0, 7.5, 8.0, 8.5], "epsilon_2": [0.003, 0.016, 0.036, 0.141, 0.282, 0.632, 0.997, 1.44, 1.905]}, "notes_on_the_results": {"remarks": ["HSE06's highest filled and lowest empty levels at Γ, which may be a defect's, lie 4.41, 5.04, 4.61, 4.45 eV apart in the cells. It puts the six levels on each side of the gap 0.97 eV further apart, on average, than r²SCAN does.", "Tauc's line is fitted to the cells' mean r²SCAN spectrum of independent electrons, raised by that much, where α is 30,000 to 200,000 cm⁻¹. α first reaches 10,000 cm⁻¹ at 5.75 eV and 100,000 cm⁻¹ at 7.00 eV.", "The cells' own indices are 1.774, 1.739, 1.781, 1.754, and those cells' mean density is 2.861 g/cm³."]}, "run_times": ["melt and quench on the learned potential PET-MAD-S 1.6 (with VASP's single points, to correct its pressure), 6 runs (99 atoms): 6,741 to 7,685 s each on 4 vCPUs (AMD EPYC).", "r²SCAN+rVV10 relaxation in VASP, 6 runs (99 atoms): 188 to 415 s each on 16 vCPUs (AMD EPYC, Intel Xeon).", "r²SCAN response to a field in VASP, 4 runs (99 atoms): 481 to 978 s each on 16 vCPUs (AMD EPYC).", "r²SCAN+rVV10 force constants in VASP, 4 runs (99 atoms): 304 to 604 s each on 16 vCPUs (AMD EPYC, Intel Xeon).", "r²SCAN+rVV10 elastic constants in VASP, 6 runs (99 atoms): 450 to 795 s each on 16 vCPUs (AMD EPYC, Intel Xeon).", "HSE06 levels in VASP, 4 runs (99 atoms): 90 to 135 s each on 16 vCPUs (AMD EPYC).", "r²SCAN optical spectrum in VASP, 4 runs (99 atoms): 359 to 462 s each on 16 vCPUs (AMD EPYC)."]}